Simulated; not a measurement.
{"formula": "Pb2TmSbO6", "space_group": "C2/m", "property": "relaxed structure and formation energy", "method": {"name": "r²SCAN", "program": "Our DFT code, and our DFT code for spin–orbit coupling", "known_error": "On compounds of trivalent lanthanides with 4f in the core in our tests, it missed measured volumes by 1.5% and five formation enthalpies by 0.1 eV per atom on average. Its competing phases and elements may have used one too. Put on one zero, their energies agreed within 0.13 meV per atom in nine of ten, but about one magnetic run in fifty ended in another state."}, "notes": ["A learned potential took the relaxation's first steps, and DFT finished it. No distortion of lower symmetry was looked for, except any that an order of spins or orbitals brings, so the crystal may be unstable against one.", "The values with spin–orbit coupling rest on a further run, with no atom moved. All the others leave it out. In our tests on four compounds of Pb, formation energies lay 0.12 eV per atom below measured enthalpies on average without the coupling, and 0.03 below with it.", "The hull is built from a list of measured and predicted phases of these elements, in the same method. Most of those were relaxed by a learned potential and then loosely by DFT, which in a few left the potential's cell as it was.", "A label such as O1 counts that element's sites, in the structure's order.", "A real form can lie above another if it is made at high pressure or temperature. DFT can also misrank two forms, as r²SCAN puts rutile above anatase, and hcp Co above bcc.", "Tm is calculated as trivalent, with its 4f electrons held in the core, so their moment and levels are left out. Its PAW file is pslibrary's, regenerated with an added f projector that was set by agreement with VASP.", "The gap in r²SCAN is usually too narrow, unless a real 4f level lies inside it.", "With spin–orbit coupling a gap in r²SCAN is usually too narrow, so it needn't be nearer the real one than the gap without."], "values": {"formation_energy_eV_per_atom": -2.097, "energy_above_hull_meV_per_atom": 24, "band_gap_eV": 2.8, "gap_is_direct": false, "least_direct_gap_eV": 2.9, "density_g_per_cm3": 9.48, "volume_Å3_per_atom": 14.03, "magnetic_order_without_4f_moments": "none", "formation_energy_with_spin_orbit_eV_per_atom": -2.028, "band_gap_with_spin_orbit_eV": 2.48, "least_direct_gap_with_spin_orbit_eV": 2.58, "dimensions_of_bonding": 3, "is_polar": false, "nearest_neighbours_Å": {"Sb–O": 1.98, "Tm–O": 2.19, "Pb–O": 2.6}, "neighbours": {"Pb": "7 O at 2.60 to 2.96 Å [3 more O at 3.16 to 3.24 Å]", "Tm": "6 O (2 at 2.19 and 4 at 2.20 Å) [TmO₆ octahedron, angles 86 to 94°]", "Sb": "6 O (2 at 1.98 and 4 at 2.00 Å) [SbO₆ octahedron]", "O1": "1 Sb at 1.98 Å, 1 Tm at 2.19 Å and 3 Pb (1 at 2.66 and 2 at 2.96 Å)", "O2": "1 Sb at 2.00 Å, 1 Tm at 2.20 Å and 2 Pb at 2.60 and 2.64 Å"}, "shortest_distances_of_other_pairs_Å": {"Pb–Sb": 3.49, "Pb–Tm": 3.51, "Pb–Pb": 3.99}, "lowest_mixture_of_other_formulas": [{"formula": "Pb4TmSb3O13", "space_group": "R3m", "share_of_atoms": 0.525, "formation_energy_eV_per_atom": -1.828, "structure_is_by_analogy": true}, {"formula": "Tm3SbO7", "space_group": "P-1", "share_of_atoms": 0.275, "formation_energy_eV_per_atom": -3.315, "structure_is_by_analogy": true}, {"formula": "PbO", "space_group": "P4/nmm", "share_of_atoms": 0.2, "formation_energy_eV_per_atom": -1.248, "structure_is_from": "the Materials Project"}], "energy_above_that_mixture_meV_per_atom": 24}, "structure": {"cell": {"a": 10.004, "b": 5.821, "c": 5.889, "beta": 125.11}, "sites": [["Pb", "4i", 0.2466, 0, 0.7281], ["Tm", "2a", 0, 0, 0], ["Sb", "2d", 0, 0.5, 0.5], ["O", "4i", 0.264, 0, 0.1956], ["O", "8j", 0.0431, 0.2593, 0.3083]], "relaxed_in": "r²SCAN", "before_relaxation": {"source": "a calculated one from the Materials Project", "space_group": "C2/m", "cell": {"a": 10.143, "b": 5.895, "c": 5.941, "beta": 125.21}, "sites": [["Pb", "4i", 0.2468, 0, 0.7324], ["Tm", "2a", 0, 0, 0], ["Sb", "2d", 0, 0.5, 0.5], ["O", "4i", 0.2632, 0, 0.1922], ["O", "8j", 0.0416, 0.2592, 0.3062]]}}, "notes_on_the_results": {"notes": ["Through its 7 O, Pb shares edges with 4 Pb, 3 Tm and 3 Sb, and corners with 2 Pb, 1 Tm and 1 Sb. Through its 6 O, Tm shares edges with 6 Pb, and corners with 2 Pb and 6 Sb. Through its 6 O, Sb shares edges with 6 Pb, and corners with 2 Pb and 6 Tm.", "The formation energy is relative to fcc Pb, hcp Tm (with weak ferromagnetic 5d moments in r²SCAN; another order or stacking of that metal may lie slightly lower), rhombohedral Sb and O₂ molecules.", "Another structure of this formula, one from the Materials Project in space group C2/c, lies 7 meV per atom below the crystal. That structure has a formation energy of −2.104 eV per atom and 14.1 Å³ per atom, and is listed with 20 atoms in its primitive cell. On its own mesh of k-points, that structure's gap is 3.3 eV in r²SCAN. The Materials Project or the COD lists a sample in that space group.", "The relaxed crystal is itself among the listed phases, one from the Materials Project, and the Materials Project or the COD lists a sample in its space group.", "Formation energies here have false steps from one lanthanide to the next. In our tests against measurement, and relative to La₂O₃, the sesquioxides in plain r²SCAN are bound too weakly by 0.4 eV for each Pr, 0.25 for Nd and 0.1 for Sm, and too strongly for Tb to Tm. The steps are smaller in alloys. The energy above the hull mostly cancels these steps. These calculations overstate the lanthanides' contraction. In our r²SCAN tests against measured cells, insulators' volumes were typically 2% too large with Pr or Nd and 1 to 2% too small with Dy to Tm, against 0.5% too large with Y, La or Lu. Tm's empty 4f level may really lie below the conduction band, and narrow the gap.", "No moments survive from a start with parallel spins.", "The band gap is indirect, from the zone-boundary point k = (0.5, 0.5, −0.5) to the zone-boundary point k = (1, 0, 0). The least direct gap lies at the zone-boundary point k = (1, 0, 0). Here k is in the reciprocal axes of the conventional cell.", "The earlier builds can't add it with PAW files that hold 4f electrons in the core. The two runs' gaps are 2.48 eV with the coupling and 2.80 eV without it, and the gap that is given adds that change to the ground state's own."]}, "run_times": {"relaxation_and_ground_state": ["The learned potential PET-OMat, first guess at the structure, which DFT may not use (10 atoms): 11 s on 4 vCPUs (Intel Xeon).", "Our DFT code, r²SCAN single point, 2 runs (10 atoms): 16 s (4×4×4 k-mesh, spin-polarised) and 20 s (300 k-points) on 4 vCPUs (AMD EPYC).", "Our DFT code, r²SCAN relaxation (10 atoms, 4×4×4 k-mesh, 5 steps): 18 s on 4 vCPUs (AMD EPYC).", "Our DFT code, r²SCAN single point with band energies, 2 runs (10 atoms, 4×4×4 k-mesh): 10 s (bands at 35 k-points) and 16 s (bands at 134 k-points) on 4 vCPUs (AMD EPYC).", "Our DFT code, r²SCAN single point with band energies (10 atoms, 48 k-points, bands at 12 k-points): 9 s on 4 vCPUs (Intel Xeon).", "Our DFT code, r²SCAN+SOC single point with band energies (10 atoms, 48 k-points, bands at 12 k-points, with a search for the band edges over many further k-points): 78 s on 4 vCPUs (Intel Xeon).", "Together these used 12 vCPU-minutes."]}}